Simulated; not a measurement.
{"formula": "Nb12Zn3Sn", "space_group": "Pmmm", "property": "optical response and colour of a metal", "method": {"name": "r²SCAN", "program": "dft", "known_error": "In our tests on 21 metals, its reflectance near 633 nm missed the measured one by 4 percentage points in the median, but by 19 to 28 in copper, TiN and AuAl₂, and in an earlier test by 38 in VN."}, "notes": ["The spectrum is that of independent particles, without local fields or spin–orbit coupling. The free electrons' damping isn't calculated, but taken as 0.1 eV. The transitions between bands are smeared by 0.1 eV, and their lifetimes, which would smooth peaks and dips, are left out.", "A reflectance is a flat surface's at normal incidence, and the colour is that of its mirror reflection in daylight. They and ε are means over polarisations. The film is free-standing and has that mean ε, and the sunlight is AM1.5G. The sphere is far smaller than the wavelength, and a value for a range is a mean over photon energy. The dip is the lowest clear local minimum from 390 to 750 nm, and its place is only rough.", "The lowest plasmon is taken as the first energy at which ε₁ rises through zero with an ε₂ under 2, or under 5 if that zero is sharp. The strongest peak of energy loss can lie far higher. Over 8 eV ε₁ often grazes zero, so the plasmon can be many eV wide, and another zero could have counted. Its energy hasn't been tested against measurement."], "values": {"unscreened_plasma_energy_of_free_electrons_eV": 3.17, "least_unscreened_plasma_energy_over_polarisations_eV": 2.79, "polarisation_of_plasmon_and_onset": "along a", "lowest_plasmon_eV": 19.06, "interband_onset_eV": null, "reflectance_percent": {"450 nm": 57, "550 nm": 59, "633 nm": 63, "650 nm": 63}, "permittivity_at_633_nm": {"ε1": -6.3, "ε2": 28}, "dip_in_reflectance": {"wavelength_nm": 480, "reflectance_percent": 55}, "interband_ε2": {"0.5 eV": 165, "0.75 eV": 70, "1 eV": 33, "1.25 eV": 32, "1.5 eV": 35, "2 eV": 26, "3 eV": 20, "5 eV": 10}, "plasmonic_quality_−ε1/ε2_at_633_nm": 0.23, "colour_CIELAB": {"L*": 82, "a*": 3, "b*": 3, "C*": 4}, "sunlight_absorbed_by_an_opaque_piece_percent": 35, "daylight_through_a_10_nm_film_percent": 19, "width_of_hyperbolic_range_eV": 0.0, "absorption_of_a_small_sphere_in_water_um2_per_um3": {"400 to 700 nm": 12, "700 to 1350 nm": 4.1}, "mean_interband_ε2_from_800_to_2500_nm": 56}, "structure": {"cell": {"a": 5.189, "b": 5.19, "c": 10.385}, "sites": [["Nb", "2m", 0, 0.2548, 0], ["Nb", "2n", 0, 0.2397, 0.5], ["Nb", "2s", 0.5, 0, 0.1211], ["Nb", "2s", 0.5, 0, 0.3681], ["Nb", "4x", 0.2469, 0.5, 0.2437], ["Zn", "1f", 0.5, 0.5, 0], ["Zn", "2q", 0, 0, 0.2507], ["Sn", "1h", 0.5, 0.5, 0.5]], "relaxed_in": "r²SCAN", "starting_structure": "a calculated one from the Alexandria database"}, "ground_state": {"method": "r²SCAN", "program": "dft", "energy_above_hull_meV_per_atom": 68, "magnetic_order": "none"}, "notes_on_the_results": {"notes": ["The free electrons' plasma energy is 3.17 eV (3.4 along a, 3.3 along b and 2.8 along c). The plasmon is given for light polarised along a, where the crystal conducts best. With the transitions between bands, the lowest plasmon lies at 19.06 eV, where that polarisation's ε₁ rises through zero and ε₂, with the free electrons' part, is 0.49.", "For light polarised along a, the ε₂ of the transitions between bands is already over 1 at 0.3 eV, the lowest energy that is looked at, so no onset is given. A clear window, in which it stays under 1 just above the plasmon, is looked for only where the plasmon lies under 5 eV.", "The absorption of a small sphere of it in water has no strong, clear peak between 0.5 and 5 eV, but rises to 51 μm² per μm³ by 5 eV. The sphere's plasmon needs ε₁ near −3.5 and a small ε₂."]}, "run_times": {"this_property": ["r²SCAN single point with independent-particle optics (16 atoms, 216 k-points, 249 bands, k·p interpolation between the k-points): 7.8 min on 4 vCPUs (Intel Xeon)."]}}